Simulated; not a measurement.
{"step": "Ni(EtCp)2* → Ni(cyclo[C(CHCH3)CHCHCHCH])(EtCp)* + H*", "covered_by": "Ni*, 36 in the cell, or 21.9 a nm²", "abbreviations": {"EtCp": "ethylcyclopentadienyl, C7H9"}, "face": "NiAl(110)", "about": "Part of a network of reactions for the thermal atomic layer deposition of NiAl on itself. The slab was cut from the crystal at rev-vdW-DF2's lattice (a = 2.881 Å), and is 6.2 Å thick, with its lowest 50% of atoms held and Al and Ni outermost. In rev-vdW-DF2 it had the lowest surface energy of 8 endings of 5 low-index faces that aren't polar, each in its smallest cell, at chemical potentials midway between those of the film's equilibria with its two neighbouring solids. In rev-vdW-DF2's tests of this slab with Cl, CO and an adatom, a finer k-mesh than the energies' moved an energy of adsorption by up to 0.02 eV (1.2%), a wider cell (where the site was the same) by 0.01 eV (1.1%), and more held layers by 0.04 eV (2.9%), where the percentages are of those energies' mean size.", "method": "Plane-wave PAW DFT in our DFT code. rev-vdW-DF2 made the structures and vibrations, from starts that learned potentials proposed, and r²SCAN+rVV10, optB88-vdW and RPBE are single points on those structures. optB88-vdW is close kin to rev-vdW-DF2, so their agreement shows little. RPBE has no dispersion, so it binds large fragments too weakly, to the slab and to each other. A star marks what is adsorbed. Energies are electronic, with no zero-point energy unless they say so. PET-MAD ran with D3 dispersion. The slab is Al56Ni56, with its lowest 56 atoms held, in a cell of 1.64 nm² by 27.5 Å, with a dipole correction. Its k-mesh is 2×2 shifted for structures and 3×3 for energies, which are extrapolated from a Gaussian smearing of 0.2 eV. Each energy had a search for lower electronic states. rev-vdW-DF2's also tested for a magnet, and the other methods have spin only where it found one. But r²SCAN+rVV10, which favours magnets, was tried with spin on this layer in any case. In a bond or a structure the slab's atoms are marked (s) and the layer's (l), and z is from the slab's highest atom under the layer alone. Atoms count as bonded within 1.22 times the sum of their covalent radii plus 0.1 Å, and hollows of different stacking aren't told apart. Wavenumbers are with the slab held still, so by the reduced mass the stretch of a bond to one of its atoms is too low, by up to about half where that atom is much the lighter. The layer is held still too, so the stretch of a heavy atom's bond to one of its light atoms can be several times too low. The layer serves as the surface. Its atoms stay near their places in the lowest arrangement found in which all touch the slab, and none of the slab's moves by over about 1.8 Å. Each energy is taken against that layer alone. Whatever the equation names is added to the whole layer. Whether such a layer would form, or last at a process's temperature, isn't tested here. Each reactant and product is at its lowest found, in a cell of its own with the whole layer. But Ni(EtCp)2* was sought by landing the free molecule, so a lower form may lie behind a barrier. A path may pass through such a form, and the values still count from the given one.", "the_layer_alone_in_rev-vdW-DF2": {"copies_by_their_bonds": {"Ni to 2 Al and 1 Ni": 16, "Ni to 2 Al and 2 Ni": 6, "Ni to 1 Al": 6, "Ni to 1 Al and 2 Ni": 4, "Ni to 1 Ni": 4}, "contacts_of_bonding_length_between_copies": {"Ni–Ni": 108}}, "search": "The learned potential PET-MAD began 18 scans and 40 guesses with the bonds half made, and refined the lowest. DFT tried 3 of its lowest paths, and a lower one may exist. Moves between sites are taken to be faster than the step.", "known_errors": ["Against 15 barriers of small molecules on Ru, Rh, Ir and NiAl, derived from measurements (three are those of functionals that match molecular beams, one of them RPBE), the mean absolute error was 0.41 eV (46% of the mean size) in rev-vdW-DF2, 0.50 (55%) in r²SCAN+rVV10, 0.35 (39%) in optB88-vdW and 0.16 (18%) in RPBE. On average rev-vdW-DF2 put the 7 from the gas 0.56 eV (77%) too low, the 5 splittings on the surface 0.29 eV (31%) too low and the 3 recombinations 0.28 eV (22%) too high. In rev-vdW-DF2, 29 differences between them of over 0.2 eV (0.87 on average) were 58% off, and 86% had the right sign. So rev-vdW-DF2 missed our pass mark (0.2 eV and 25%, with differences under 50% off and 85% right in sign). RPBE met it. Trends between faces are barely tested. No measured case had a halogen, a precursor or a large ligand, or was on Mo or a silicide.", "In all 26 whole reactions that were checked against tabulated enthalpies (of metal halides, carbonyls and RuO₄), all four methods put the way from the gaseous precursor to the film too far uphill, by a mean 1.6 to 1.9 eV a molecule (47% to 57% of the mean size). Their spread doesn't show this error, and how it's shared among the steps is unknown.", "That check is of clean faces. Among spectators only two values were checked, water's binding among O on Ru and CO's barrier to burning among O on Rh (with 0.44 of a layer, against the measured 0.5), and the mean absolute error was 0.18 eV (20% of the mean size) in rev-vdW-DF2, 0.33 (37%) in r²SCAN+rVV10, 0.18 (21%) in optB88-vdW and 0.27 (30%) in RPBE. These are too few for a pass.", "A lower arrangement may exist. A fragment that is no step's reactant has seldom had such a start.", "Of 161 random states and tops on covered faces, a search twice as long from another seed found one lower by over 0.1 eV for 29 (18%), by 1.12 eV at most, and only a higher one for 25. It found one for 1 of the 2 that had none.", "In 14 random cases with no spin in the narrower cells, VASP's r²SCAN+rVV10 gave the saddles' heights over their two ends within 0.008 eV of this program's on average (1.0% of their mean size), and 0.04 eV at worst."], "outcome": "The top is a saddle that was converged on DFT's forces, with a negative curvature along its mode. DFT relaxations from its two sides gave the structures before and after it. Those could stop at 0.05 eV/Å, so either may be a shelf and no true minimum.", "top_above_the_reactants_eV": {"covered": {"rev-vdW-DF2": 0.63, "r²SCAN+rVV10": 0.64, "optB88-vdW": 0.71, "RPBE": 0.81, "range": "0.18 eV, 26% of their mean size (0.08 eV without RPBE)"}, "clean": {"rev-vdW-DF2": 0.87, "r²SCAN+rVV10": 1.11, "optB88-vdW": 0.95, "RPBE": 1.22}}, "top_above_the_free_molecule_eV": {"covered": {"rev-vdW-DF2": -1.77, "r²SCAN+rVV10": -1.54, "optB88-vdW": -1.71, "RPBE": 0.24, "range": "2.01 eV, 153% of their mean size (0.23 eV without RPBE)", "signs": "differ, but only by RPBE's"}, "clean": {"rev-vdW-DF2": -0.17, "r²SCAN+rVV10": 0.09, "optB88-vdW": -0.19, "RPBE": 1.39}}, "rise_of_the_top_from_the_clean_face_eV": {"rev-vdW-DF2": -1.6, "r²SCAN+rVV10": -1.63, "optB88-vdW": -1.52, "RPBE": -1.15, "range": "0.48 eV, 33% of their mean size (0.11 eV without RPBE)", "signs": "agree"}, "rates": {"about": "By transition-state theory, at kT/h over the highest in free energy of the top and the two sides, with no tunnelling, diffusion or count of equivalent paths. Where two fragments meet, a constant is per site, and is to be multiplied by both coverages. The adsorbate's atoms vibrate harmonically on a rigid slab, with imaginary modes and those under 50 cm⁻¹ raised to that, which understates the entropy of what is loosely bound. They leave out the layer's own vibrations and the entropy of its arrangements. The products apart have no energy here, so no rise to them is counted.", "°C": [200, 300, 400], "forward": {"rev-vdW-DF2_zero_point_change_to_the_top_eV": -0.19, "rev-vdW-DF2_prefactor_over_the_top_at_300_°C_per_s": "2.4e+12", "log10_rate_constant_per_s": {"rev-vdW-DF2": [7.6, 8.5, 9.1], "r²SCAN+rVV10": [7.5, 8.4, 9.1], "optB88-vdW": [6.7, 7.8, 8.5], "RPBE": [5.7, 7.0, 7.8], "range": [1.9, 1.5, 1.3], "range_without_RPBE": [0.9, 0.7, 0.6]}}, "from_the_gas": {"about": "Of an ideal gas that is trapped at every collision, and then either leaves or takes this step, on 15 sites a nm².", "collisions_per_site_and_s_at_10_Pa": [5200.0, 4700.0, 4300.0], "log10_chance_per_collision": {"rev-vdW-DF2": [0.0, 0.0, 0.0], "r²SCAN+rVV10": [0.0, 0.0, 0.0], "optB88-vdW": [0.0, 0.0, 0.0], "RPBE": [-7.9, -7.6, -7.4], "range": [7.9, 7.6, 7.4], "range_without_RPBE": [0.0, 0.0, 0.0]}}}, "in_rev-vdW-DF2": {"apart": {"Ni(EtCp)2*": "C to 1 Ni (×4)"}, "along_the_path": {"before": {"eV_against_the_top_on_the_structures_mesh": -0.61, "parting_C22–H24_Å": 1.12, "bonded": "C to 1 Ni (×4)"}, "top": {"eV_against_the_top_on_the_structures_mesh": 0.0, "parting_C22–H24_Å": 1.59, "bonded": "C to 1 Ni (×5); H to 2 Ni"}, "after": {"eV_against_the_top_on_the_structures_mesh": -0.38, "parting_C22–H24_Å": 2.63, "bonded": "C to 1 Ni (×4); H to 3 Ni"}}, "at_the_top": {"bonds_to_the_slab_Å": {"C22–Ni(l)": [2.19], "H24–Ni(l)": [1.59, 1.73], "C26–Ni(l)": [2.13], "C28–Ni(l)": [2.03], "C30–Ni(l)": [2.04], "C32–Ni(l)": [2.07]}, "own_bonds_Å": {"C2–C6": 1.53, "Ni1–C9": 2.13, "C6–C9": 1.5, "Ni1–C10": 2.11, "C9–C10": 1.43, "Ni1–C12": 2.11, "C10–C12": 1.43, "Ni1–C14": 2.13, "C12–C14": 1.43, "Ni1–C16": 2.13, "C9–C16": 1.44, "C14–C16": 1.43, "C18–C22": 1.52, "Ni1–C25": 2.06, "C22–C25": 1.45, "Ni1–C26": 2.17, "C25–C26": 1.46, "Ni1–C28": 2.23, "C26–C28": 1.46, "Ni1–C30": 2.21, "C28–C30": 1.47, "Ni1–C32": 2.11, "C25–C32": 1.46, "C30–C32": 1.47}, "bader_charge_e": 0.04, "bader_charges_e": {"Ni1": 0.64, "C2": 0.04, "C6": 0.07, "C9": -0.08, "C10": -0.11, "C12": -0.11, "C14": -0.1, "C16": -0.11, "C18": 0.03, "C22": -0.09, "C25": -0.07, "C26": -0.16, "C28": -0.14, "C30": -0.15, "C32": -0.17}, "work_function_eV": {"the_layer_alone": 5.33, "with_it": 3.91}, "wavenumbers_cm-1": "695i 32 38 42 56 79 79 93 105 129 152 171 183 215 221 225 241 253 265 279 308 340 364 387 406 416 459 483 557 567 612 625 720 744 760 768 771 780 783 793 810 812 833 838 864 869 883 942 955 967 971 1005 1010 1025 1031 1034 1041 1054 1055 1153 1190 1191 1216 1243 1248 1267 1288 1296 1323 1326 1345 1358 1369 1390 1399 1425 1431 1433 1446 1454 1459 1478 2896 2908 2914 2950 2954 2973 3015 3019 3023 3102 3105 3115 3126 3127 3134 3143 3153", "moment_of_the_cell_μB": {"the_layer_alone": 5.74, "with_it": 0}, "structure_Å": "Ni1 0.00 0.00 6.22; C2 -3.54 1.21 6.86; H3 -3.30 2.17 7.33; H4 -4.63 1.12 6.82; H5 -3.16 1.24 5.83; C6 -2.93 0.04 7.65; H7 -3.38 0.02 8.66; H8 -3.22 -0.92 7.18; C9 -1.44 0.07 7.80; C10 -0.59 -1.08 7.94; H11 -0.93 -2.11 7.92; C12 0.76 -0.63 8.08; H13 1.64 -1.27 8.20; C14 0.76 0.80 8.04; H15 1.63 1.44 8.11; C16 -0.59 1.23 7.86; H17 -0.92 2.26 7.77; C18 1.05 -3.49 5.12; H19 0.89 -4.56 4.92; H20 2.05 -3.23 4.73; H21 1.05 -3.33 6.21; C22 -0.04 -2.66 4.47; H23 -1.06 -3.02 4.70; H24 0.53 -2.72 2.98; C25 0.05 -1.21 4.56; C26 1.28 -0.41 4.52; H27 2.27 -0.80 4.76; C28 0.91 1.00 4.45; H29 1.55 1.84 4.73; C30 -0.56 1.08 4.38; H31 -1.12 1.99 4.58; C32 -1.07 -0.29 4.43; H33 -2.11 -0.59 4.58; Ni(l) -0.87 -3.35 2.57; Ni(l) 1.39 -3.38 1.64; Ni(l) 1.47 0.43 2.58; Ni(l) -1.04 0.46 2.50"}}, "notes": ["Ni(EtCp)2* is bound differently on the clean face (no bond to the slab), so the two faces' values are of unlike states.", "Ni(EtCp)2* is taken as it lands from the gas, with no full bond from its Ni to the slab. A form with one may be much lower, and may be the one in which it lands on another face."], "doubts": ["Some of these results are doubtful; see the notes after them."], "notes_on_the_results": {"doubts": ["Ni(EtCp)2* has a moment in r²SCAN+rVV10 that differs from rev-vdW-DF2's by over 2 μB, so that energy may include the slab's own magnetism.", "Ni(EtCp)2* had the program's warning on its electronic state: unconfirmed nonmagnetic state.", "The top has a moment in r²SCAN+rVV10 that differs from rev-vdW-DF2's by over 2 μB, so that energy may include the slab's own magnetism.", "The top had the program's warning on its electronic state: unconfirmed nonmagnetic state.", "The layer alone has a moment in r²SCAN+rVV10 and RPBE that differs from rev-vdW-DF2's by over 2 μB, so that energy may include the slab's own magnetism.", "The layer alone had the program's warning on its electronic state: unconfirmed state."]}, "run_times": ["a search for a fragment's layers with the learned potential PET-MAD (151 atoms): 4,336 s on 16 vCPUs (AMD EPYC).", "anneals by molecular dynamics, and relaxations with a learned potential, and not DFT (148 atoms): 65 s on one shared H100.", "relaxations with a learned potential, and not DFT (148 atoms): 2 s on one shared H100.", "rev-vdW-DF2 relaxation of a slab in our DFT code, 4 runs (148 atoms): 333 to 999 s each on 16 vCPUs (AMD EPYC).", "rev-vdW-DF2 single point on a slab in our DFT code, with a search for lower electronic states, 3 runs (148 to 181 atoms): 835 to 2,594 s each on 32 vCPUs (AMD EPYC, Intel Xeon).", "a search for a fragment's poses with the learned potential PET-MAD (181 atoms): 2,089 s on 16 vCPUs (AMD EPYC).", "a search for a step's saddles with the learned potential PET-MAD (181 atoms): 3,291 s on 16 vCPUs (AMD EPYC).", "rev-vdW-DF2 search for a saddle and its ends in our DFT code, with the learned potential PET-MAD choosing the steps (181 atoms): 4,549 s on 16 vCPUs (Intel Xeon).", "r²SCAN+rVV10 single point on a slab in our DFT code, with a search for lower electronic states, 2 runs (148 to 181 atoms): 904 to 2,431 s each on 32 vCPUs (AMD EPYC, Intel Xeon).", "optB88-vdW single point on a slab in our DFT code, with a search for lower electronic states (148 atoms): 424 s on 32 vCPUs (AMD EPYC).", "RPBE single point on a slab in our DFT code, with a search for lower electronic states (148 atoms): 312 s on 32 vCPUs (AMD EPYC).", "rev-vdW-DF2 single point on a slab in our DFT code, with a search for lower electronic states (148 atoms): 471 s on 16 vCPUs (AMD EPYC).", "a run of our DFT code that needed more memory (181 atoms): 480 s on 16 vCPUs (AMD EPYC).", "r²SCAN+rVV10 single point on a slab in our DFT code, with a search for lower electronic states (181 atoms): 466 s on 16 vCPUs (AMD EPYC).", "optB88-vdW single point on a slab in our DFT code, with a search for lower electronic states (181 atoms): 154 s on 16 vCPUs (AMD EPYC).", "RPBE single point on a slab in our DFT code, with a search for lower electronic states (181 atoms): 130 s on 16 vCPUs (AMD EPYC).", "rev-vdW-DF2 force constants of an adsorbate by finite differences in our DFT code, 6 runs (181 atoms): 1,359 to 5,017 s each on 16 vCPUs (AMD EPYC, Intel Xeon)."]}